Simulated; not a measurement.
{"formula": "Zr4NiSi4", "space_group": "C2/m", "property": "optical response and colour of a metal", "method": {"name": "r²SCAN", "program": "dft", "known_error": "In our tests on 21 metals, its reflectance near 633 nm missed the measured one by 4 percentage points in the median, but by 19 to 28 in copper, TiN and AuAl₂, and in an earlier test by 38 in VN."}, "notes": ["The spectrum is that of independent particles, without local fields or spin–orbit coupling. The free electrons' damping isn't calculated, but taken as 0.1 eV. The transitions between bands are smeared by 0.1 eV, and their lifetimes, which would smooth peaks and dips, are left out.", "A reflectance is a flat surface's at normal incidence, and the colour is that of its mirror reflection in daylight. They and ε are means over polarisations. The film is free-standing and has that mean ε, and the sunlight is AM1.5G. The sphere is far smaller than the wavelength, and a value for a range is a mean over photon energy.", "The lowest plasmon is taken as the first energy at which ε₁ rises through zero with an ε₂ under 2, or under 5 if that zero is sharp. The strongest peak of energy loss can lie far higher. Over 8 eV ε₁ often grazes zero, so the plasmon can be many eV wide, and another zero could have counted. Its energy hasn't been tested against measurement."], "structure": {"cell": {"a": 9.854, "b": 3.734, "c": 8.625, "beta": 108.74}, "sites": [["Zr", "4i", 0.1101, 0, 0.3801], ["Zr", "4i", 0.2433, 0, 0.8447], ["Ni", "2a", 0, 0, 0], ["Si", "4i", 0.3898, 0, 0.3847], ["Si", "4i", 0.4674, 0, 0.1418]], "relaxed_in": "r²SCAN", "starting_structure": "a calculated one from the Open Quantum Materials Database"}, "values": {"unscreened_plasma_energy_of_free_electrons_eV": 3.15, "least_unscreened_plasma_energy_over_polarisations_eV": 2.74, "polarisation_of_plasmon_and_onset": "in the direction in which the crystal conducts best", "lowest_plasmon_eV": 18.36, "interband_onset_eV": null, "reflectance_percent": {"450 nm": 47, "550 nm": 49, "633 nm": 50, "650 nm": 50}, "permittivity_at_633_nm": {"ε1": 4.7, "ε2": 19}, "interband_ε2": {"0.5 eV": 40, "0.75 eV": 36, "1 eV": 30, "1.25 eV": 27, "1.5 eV": 25, "2 eV": 19, "3 eV": 14, "5 eV": 12}, "colour_CIELAB": {"L*": 75, "a*": 0, "b*": 2, "C*": 2}, "sunlight_absorbed_by_an_opaque_piece_percent": 47, "daylight_through_a_10_nm_film_percent": 24, "width_of_hyperbolic_range_eV": 0.0, "absorption_of_a_small_sphere_in_water_um2_per_um3": {"400 to 700 nm": 14, "700 to 1350 nm": 5.1}, "mean_interband_ε2_from_800_to_2500_nm": 31}, "ground_state": {"method": "r²SCAN", "program": "dft", "energy_above_hull_meV_per_atom": 7, "magnetic_order": "none"}, "notes_on_the_results": {"notes": ["The free electrons' plasma energy is 3.15 eV (3.7 along b, 2.9 at 14° from c and 2.7 at 32° from a). The plasmon is given for light polarised in the direction in which the crystal conducts best. That polarisation's ε₁ first rises through zero at 1.04 eV, but with an ε₂ of 25 that is too damped to count as a plasmon. The lowest zero that is sharp, or has little loss, is the plasmon at 18.36 eV.", "For light polarised in the direction in which the crystal conducts best, the ε₂ of the transitions between bands is already over 1 at 0.3 eV, the lowest energy that is looked at, so no onset is given. A clear window, in which it stays under 1 just above the plasmon, is looked for only where the plasmon lies under 5 eV.", "At 633 nm, depending on the polarisation, the reflectance runs from 47 to 51%, a contrast of 4 points.", "The absorption of a small sphere of it in water has no strong, clear peak between 0.5 and 5 eV, but rises to 38 μm² per μm³ by 5 eV. The sphere's plasmon needs ε₁ near −3.5 and a small ε₂.", "From 5.01 eV to 6.04 eV, ε₁ is negative for one polarisation and positive for another, and that is the widest of several such stretches. But to count as hyperbolic it has to be larger in size than ε₂ in both, and no such range is 0.05 eV wide. Within that stretch it comes nearest at 5.40 eV, where ε is −1.4 + 10i at 4° from c and 2.2 + 12i nearly perpendicular to the bc plane."]}, "run_times": {"this_property": ["r²SCAN single point with independent-particle optics (9 atoms, 400 k-points, 71 empty bands, k·p interpolation between the k-points): 28 min on 4 vCPUs (AMD EPYC)."]}}